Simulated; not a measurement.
{"formula": "Ag2InGaTe4", "space_group": "I-4", "property": "point defect", "of": {"defect": "Ga on In's site"}, "method": {"name": "HSE06 supercell at one k-point, with the atoms held where r²SCAN+rVV10 left them after a search in PBEsol, and corrected for its size", "program": "VASP 6.6.1, with our DFT code for the band gap and the permittivities, and pydefect 0.10.1 for the correction", "known_error": "This sort of defect wasn't checked systematically, but donors' levels deeper than 0.1 eV were 0.3 eV from measured ones on average, and anion vacancies' 0.5 eV."}, "notes": ["Charges from +2 to −2 were calculated, in a supercell of 48 atoms whose images lie 11.9 Å apart. There, at one mean-value k-point, away from Γ, VASP relaxed 15 defect structures with PBEsol, and then, with r²SCAN+rVV10, the best at each charge that the defect held. A relaxation stops, often at its first step in the second functional, once it is predicted to gain under 4 meV more in the first or 8 meV in the second, and that gain is counted. One that runs out of steps may have up to 50 meV left. The size correction (after Kumagai and Oba) uses a static permittivity of 11.9 to 12.5 by axis.", "An electron that might trap itself beside it wasn't sought. Only the nearest neighbours are listed, so longer bonds may be left out.", "The remaining notes are on the crystal's structure and ground state.", "r²SCAN+rVV10 puts Cu's and Ag's filled d levels too high, so such a compound's gap is typically 0.6 to 1.1 eV too narrow, and can close.", "With spin–orbit coupling a gap in r²SCAN+rVV10 is usually too narrow, so it needn't be nearer the real one than the gap without."], "values": {"host_band_gap_eV": 1.13, "stable_charges": [0], "transition_levels": []}, "structure": {"cell": {"a": 6.398, "c": 12.418}, "sites": [["Ag", "2a", 0, 0, 0], ["Ag", "2c", 0, 0.5, 0.25], ["In", "2b", 0, 0, 0.5], ["Ga", "2d", 0, 0.5, 0.75], ["Te", "8g", 0.2373, 0.2573, 0.8697]], "relaxed_in": "r²SCAN+rVV10", "starting_structure": "a calculated one from the Materials Project"}, "ground_state": {"method": "r²SCAN+rVV10", "program": "our DFT code", "energy_above_hull_meV_per_atom": 2, "magnetic_order": "none"}, "notes_on_the_results": {"notes": ["VASP then ran HSE06 on one of the defect's structures and on the perfect cell, with the atoms held. Those are the states that were stable in r²SCAN or might become so, and the hybrid hasn't tested any other charge. The valence-band top is the perfect cell's highest level, moved by r²SCAN's step from its k-point to the true top, and the gap of 1.1 eV is HSE06's by our DFT code. These values leave out spin–orbit coupling, which narrows the ground state's gap by 0.19 eV.", "The defect is neutral at every Fermi level, with no level found in the gap. No positive state was found to be stable in the gap. No negative state was found to be stable in the gap.", "Counting from the valence-band top, the study from r²SCAN+rVV10's energies, in the same gap, has no level in the gap.", "At a charge of 0, it has 4 Te at 2.65 Å, where In had 4 Te at 2.80 Å."]}, "run_times": {"this_property": ["Our DFT code, r²SCAN single point, 2 runs (8 atoms): 10 s (36 k-points) and 18 s (144 k-points) on 4 vCPUs (AMD EPYC).", "Our DFT code, r²SCAN single point with band energies, 3 runs (8 atoms): from 9 s (75 k-points, bands at 4 k-points) to 27 s (5×5×5 k-mesh, bands at 80 k-points) on 4 vCPUs (AMD EPYC), summing to 49 s.", "Our DFT code, HSE06 single point, 2 runs (8 atoms, 75 k-points): 35 to 38 s each on 16 vCPUs (AMD EPYC).", "Our DFT code, r²SCAN DFPT Γ-point phonons, permittivity and Born charges with their ground state (8 atoms, 144 k-points, further k-points of its own for the field's response): 1.9 min on 16 vCPUs (AMD EPYC).", "pydefect, finite-size charge corrections, 13 runs: 2 to 3 s each on 4 vCPUs (AMD EPYC), summing to 35 s.", "Its runs, timed or not, include those on the perfect crystal, and the semilocal search for the defect's structures."]}}